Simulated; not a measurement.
{"material": "amorphous Zr₅₉Ti₃₁Ta₁₀ oxide", "family": "amorphous high-κ oxides", "design": {"base": "Zr", "second": "Ti", "second_percent": 31, "third": "Ta", "third_percent": 10, "fourth": null, "fourth_percent": 0, "nitrogen": 0}, "nominal_atomic_percent": {"O": 67.21, "Ta": 3.28, "Ti": 10.16, "Zr": 19.34}, "method": "One cell of this glass, which learned potentials quenched from the melt and DFT then relaxed. One cell's values scatter about the glass's. Springs kept the hot anions from pairing. So fast a quench leaves more disorder than a real glass has, and the composition may really crystallise or unmix. VASP then calculated the cells in r²SCAN+rVV10 at one k-point, without spin. A cell counts as relaxed if no force is over 0.15 eV/Å. A learned potential proposes how the ions follow a strain or a field, and directions in which it slides are pinned. That can leave one cell's modulus a fifth too high. The moduli are Voigt's averages, an upper bound. Neighbours are counted within 1.32 times the cation's usual distance to its three nearest anions, and their means are over the cations. The mean bond length averages each kind of bond's median. The formation energy is from the elements' crystals and molecules, whose runs had their own cutoff and k-meshes, with no correction. The electrons' responses are plain r²SCAN's. The spectrum is of independent electrons on a finer mesh, with the empty bands raised by HSE06's shift. Tauc's line is fitted where α is 30,000 to 200,000 per cm, and no gap is given where it ends well below the cells' lowest transitions. The index is at 633 nm, from ε∞ in a finite field, with that spectrum's dispersion.", "check_against_measurements": {"summary": "Against measurements on dense films and bulk glasses of oxides and oxynitrides, this method's mean error, and its root-mean-square error in a change, were: density 1% low and 5% (45 cases); Young's modulus 18% low and 21% (29 cases); index 1% high and 3% (34 cases); dielectric constant κ 3% low and 37% (76 cases); Tauc gap 13% low and 23% (31 cases, and 1 with no value). Over amorphous materials of all sorts, they were 1% high and 2% for 50 bond lengths, and 1% high and 13% for 53 coordination numbers. No formation energy or thermal conductivity was compared.", "properties": {"density": {"bar": "met", "least_change_taken_as_resolved": "12%"}, "Young's modulus": {"bar": "missed, with an error in a change of 21% (23% among films), against a bar of 11% and 64% for predicting no change", "least_change_taken_as_resolved": "26%"}, "refractive index": {"bar": "missed, with an error in a change of 4.1% among films, against a bar of 3.5% and 19% for predicting no change", "least_change_taken_as_resolved": "7%"}, "dielectric constant κ": {"bar": "missed, with an error in a change of 37% (45% among films), against a bar of 15% and 90% for predicting no change", "least_change_taken_as_resolved": "57%"}, "Tauc gap": {"bar": "missed, with an error in a change of 23%, against a bar of 9% and 39% for predicting no change", "least_change_taken_as_resolved": "26%"}, "mean bond length": {"bar": "missed, with an error in a change of 2.7% among films, against a bar of 2% and 22% for predicting no change", "least_change_taken_as_resolved": "4%"}, "mean coordination number": {"bar": "missed, with an error in a change of 13% (15% among films), against a bar of 10% and 69% for predicting no change", "least_change_taken_as_resolved": "17%"}}}, "known_limit": "In the comparison with measurements, five of nine films with much La or Zr had a calculated κ of 1.6 to 1.8 times the measured one, though two of LaLuO₃ had a third too little. So a rise in κ that comes from adding either may not be real.", "atoms_in_the_cell": {"O": 68, "Ta": 4, "Ti": 10, "Zr": 19}, "density_g_per_cm3": 5.243, "youngs_modulus_gpa": 103.093, "mean_coordination": 6.091, "mean_bond_length_angstrom": 2.056, "formation_energy_ev_per_atom": -3.451, "static_dielectric_constant": 21.954, "refractive_index": 2.199, "tauc_gap_ev": 4.545, "bulk_modulus_gpa": 101.168, "shear_modulus_gpa": 38.752, "electronic_dielectric_constant": 4.636, "hse06_gap_between_levels_at_gamma_ev": 4.537, "failures": [], "structure_from_the_learned_potential": {"cubic_cell_side_angstrom": 10.86, "positions_angstrom": {"O": [[7.555, 4.806, 8.555], [8.127, 1.29, 8.234], [4.142, 6.701, 10.607], [2.55, 2.023, 5.316], [10.127, 3.791, 4.103], [3.922, 4.199, 9.922], [0.333, 0.448, 5.173], [0.926, 0.97, 0.646], [5.798, 8.826, 10.833], [7.111, 2.447, 10.231], [9.945, 9.7, 7.208], [10.507, 9.458, 9.883], [10.378, 5.787, 6.237], [3.385, 1.407, 0.295], [2.496, 4.21, 1.659], [5.815, 9.026, 4.009], [9.7, 3.575, 9.519], [1.37, 7.316, 4.161], [9.178, 7.212, 8.235], [5.532, 6.487, 4.867], [2.142, 10.178, 9.693], [1.557, 3.128, 10.033], [1.634, 9.508, 1.288], [9.399, 1.032, 10.36], [3.18, 7.254, 2.189], [2.488, 10.27, 3.817], [4.568, 4.96, 3.055], [3.426, 6.049, 8.112], [3.979, 8.812, 8.901], [4.239, 1.664, 3.038], [8.097, 10.245, 0.847], [7.849, 9.556, 9.119], [3.529, 1.57, 8.601], [9.41, 1.301, 2.792], [8.303, 10.568, 5.11], [0.548, 5.481, 8.861], [5.794, 0.307, 9.23], [10.409, 6.278, 2.746], [9.142, 6.058, 10.654], [8.101, 7.845, 5.669], [6.521, 9.506, 6.994], [1.06, 8.004, 8.352], [9.989, 8.118, 1.033], [6.225, 7.342, 8.404], [9.332, 3.135, 7.143], [1.468, 7.224, 0.252], [7.388, 7.996, 2.363], [5.234, 3.251, 1.062], [4.635, 3.551, 5.171], [6.243, 5.319, 10.781], [1.982, 9.889, 6.908], [4.172, 9.806, 1.562], [3.512, 7.87, 5.66], [0.547, 0.995, 8.467], [6.336, 1.726, 6.209], [2.458, 3.606, 7.354], [2.246, 4.987, 4.572], [7.306, 4.257, 6.071], [10.437, 9.652, 2.934], [6.087, 0.788, 0.788], [5.53, 3.302, 8.119], [10.476, 3.42, 1.391], [4.252, 0.269, 5.921], [7.144, 3.008, 3.306], [7.726, 5.926, 3.665], [6.549, 0.364, 3.244], [8.262, 4.469, 1.674], [1.73, 2.064, 2.75]], "Ta": [[5.915, 1.936, 2.31], [5.878, 9.2, 8.997], [8.413, 8.696, 7.361], [2.256, 4.559, 8.828]], "Ti": [[9.795, 0.052, 4.148], [7.635, 0.519, 10.156], [7.267, 2.891, 7.282], [0.638, 9.89, 8.264], [9.779, 1.968, 8.615], [2.176, 0.165, 5.367], [6.942, 7.538, 4.295], [9.226, 3.14, 2.762], [1.234, 2.888, 1.06], [2.101, 1.092, 9.722]], "Zr": [[8.035, 4.22, 10.557], [8.691, 6.527, 1.784], [3.285, 8.469, 0.198], [5.509, 5.567, 8.945], [10.655, 7.377, 9.993], [0.272, 5.521, 4.523], [4.22, 5.137, 1.015], [2.619, 0.304, 2.003], [9.552, 5.07, 7.883], [3.44, 6.675, 4.102], [6.259, 9.653, 1.888], [4.99, 2.139, 10.037], [0.886, 7.911, 2.294], [2.874, 7.98, 7.452], [4.19, 2.188, 6.655], [6.302, 4.599, 4.448], [10.142, 10.357, 0.852], [6.224, 10.65, 5.329], [3.058, 3.311, 3.733]]}}, "structure_relaxed_by_dft": {"cubic_cell_side_angstrom": 10.842, "positions_angstrom": {"O": [[7.533, 4.799, 8.558], [8.112, 1.294, 8.216], [4.143, 6.689, 10.564], [2.545, 2.019, 5.297], [10.112, 3.78, 4.102], [3.918, 4.198, 9.903], [0.318, 0.456, 5.18], [0.932, 0.982, 0.637], [5.784, 8.817, 10.797], [7.109, 2.432, 10.233], [9.919, 9.678, 7.195], [10.483, 9.439, 9.869], [10.37, 5.78, 6.241], [3.377, 1.417, 0.294], [2.507, 4.2, 1.64], [5.783, 8.998, 3.992], [9.684, 3.566, 9.498], [1.382, 7.308, 4.173], [9.167, 7.191, 8.233], [5.538, 6.473, 4.878], [2.15, 10.139, 9.693], [1.55, 3.11, 9.999], [1.6, 9.511, 1.294], [9.39, 1.023, 10.346], [3.173, 7.27, 2.173], [2.479, 10.25, 3.817], [4.572, 4.967, 3.057], [3.426, 6.04, 8.096], [3.966, 8.788, 8.853], [4.239, 1.661, 3.028], [8.085, 10.222, 0.849], [7.836, 9.553, 9.103], [3.513, 1.553, 8.581], [9.403, 1.287, 2.762], [8.278, 10.55, 5.113], [0.55, 5.474, 8.85], [5.783, 0.314, 9.206], [10.403, 6.267, 2.743], [9.138, 6.025, 10.642], [8.088, 7.831, 5.665], [6.489, 9.503, 6.98], [1.044, 7.987, 8.336], [9.966, 8.102, 1.038], [6.256, 7.345, 8.378], [9.34, 3.115, 7.122], [1.473, 7.219, 0.252], [7.351, 7.968, 2.349], [5.232, 3.242, 1.06], [4.637, 3.545, 5.163], [6.237, 5.321, 10.777], [1.968, 9.86, 6.896], [4.151, 9.8, 1.537], [3.541, 7.871, 5.639], [0.554, 0.976, 8.455], [6.319, 1.719, 6.206], [2.456, 3.603, 7.328], [2.248, 4.979, 4.548], [7.32, 4.258, 6.082], [10.41, 9.631, 2.95], [6.07, 0.772, 0.777], [5.515, 3.287, 8.113], [10.45, 3.439, 1.382], [4.23, 0.272, 5.921], [7.144, 2.988, 3.33], [7.729, 5.922, 3.671], [6.536, 0.352, 3.234], [8.227, 4.456, 1.688], [1.719, 2.072, 2.737]], "Ta": [[5.925, 1.929, 2.301], [5.848, 9.197, 8.96], [8.38, 8.671, 7.363], [2.257, 4.552, 8.814]], "Ti": [[9.764, 0.056, 4.147], [7.633, 0.504, 10.149], [7.253, 2.873, 7.283], [0.612, 9.858, 8.247], [9.772, 1.966, 8.587], [2.159, 0.165, 5.364], [6.927, 7.532, 4.291], [9.215, 3.131, 2.759], [1.234, 2.901, 1.052], [2.099, 1.078, 9.705]], "Zr": [[8.028, 4.209, 10.549], [8.674, 6.52, 1.785], [3.256, 8.461, 0.179], [5.496, 5.582, 8.936], [10.636, 7.349, 9.978], [0.274, 5.52, 4.521], [4.24, 5.134, 1.009], [2.613, 0.311, 1.998], [9.522, 5.059, 7.871], [3.452, 6.68, 4.079], [6.237, 9.629, 1.866], [4.987, 2.127, 10.021], [0.884, 7.905, 2.304], [2.851, 7.955, 7.415], [4.174, 2.193, 6.655], [6.31, 4.594, 4.456], [10.145, 10.337, 0.861], [6.183, 10.635, 5.309], [3.065, 3.31, 3.722]]}}, "run_times": ["melt and quench on the learned potential PET-MAD-S 1.6 (with VASP's single points, to correct its pressure), 6 runs (100 to 104 atoms): 6,775 to 10,034 s each on 4 vCPUs (AMD EPYC).", "r²SCAN+rVV10 relaxation in VASP, 6 runs (100 to 104 atoms): 358 to 2,005 s each on 16 vCPUs (AMD EPYC, Intel Xeon).", "r²SCAN response to a field in VASP, 4 runs (100 to 104 atoms): 1,568 to 3,966 s each on 16 vCPUs (AMD EPYC).", "r²SCAN+rVV10 force constants in VASP, 4 runs (100 to 104 atoms): 553 to 1,388 s each on 16 vCPUs (AMD EPYC, Intel Xeon).", "r²SCAN+rVV10 elastic constants in VASP, 6 runs (100 to 104 atoms): 1,004 to 1,915 s each on 16 vCPUs (AMD EPYC).", "HSE06 levels in VASP, 4 runs (100 to 104 atoms): 262 to 426 s each on 16 vCPUs (AMD EPYC, Intel Xeon).", "r²SCAN optical spectrum in VASP, 4 runs (100 to 104 atoms): 887 to 1,402 s each on 16 vCPUs (AMD EPYC)."]}